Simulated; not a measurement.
{"formula": "PdGeO4", "space_group": "C2/m", "property": "point defect", "of": {"defect": "Ge vacancy"}, "method": {"name": "r²SCAN+rVV10 supercell at one k-point, searched from several starting structures in PBEsol, corrected for its size, and set against HSE06's band edges", "program": "VASP 6.6.1, with our DFT code for the band edges and the permittivity, and pydefect 0.10.1 for the correction"}, "notes": ["Charges from +2 to −4 were calculated, in a supercell of 72 atoms whose images lie 9.9 Å apart. There, at one mean-value k-point, away from Γ, VASP relaxed 48 defect structures with PBEsol, and then, with r²SCAN+rVV10, the best at each charge that the defect held. A relaxation stops, often at its first step in the second functional, once it is predicted to gain under 4 meV more in the first or 8 meV in the second, and that gain is counted. One that runs out of steps may have up to 50 meV left. The size correction (after Kumagai and Oba) uses a static permittivity of 3.7 to 14.9 by axis.", "The remaining notes are on the crystal's structure and ground state.", "In our tests on compounds of Rh, Ir, Pd, Pt or Au with oxygen or a halogen, the gap in r²SCAN+rVV10 was typically 30 to 50% narrower than HSE06's, which may itself be too wide."], "caution": "Some of these results are doubtful; see the notes after them.", "structure": {"cell": {"a": 8.943, "b": 2.937, "c": 5.132, "beta": 101}, "sites": [["Pd", "2a", 0, 0, 0], ["Ge", "2d", 0, 0.5, 0.5], ["O", "4i", 0.1097, 0, 0.3792], ["O", "4i", 0.3891, 0, 0.1441]], "relaxed_in": "r²SCAN+rVV10", "starting_structure": "a calculated one from the Alexandria database"}, "values": {"host_band_gap_eV": 3.11, "stable_charges": [2, 1, 0, -1, -2, -3], "transition_levels": [{"charges": "+2/+1", "above_valence_band_eV": 0.21, "below_conduction_band_eV": 2.9}, {"charges": "+1/0", "above_valence_band_eV": 0.82, "below_conduction_band_eV": 2.29}, {"charges": "0/-1", "above_valence_band_eV": 1.86, "below_conduction_band_eV": 1.25}, {"charges": "-1/-2", "above_valence_band_eV": 2.51, "below_conduction_band_eV": 0.6}, {"charges": "-2/-3", "above_valence_band_eV": 3.0, "below_conduction_band_eV": 0.12}], "formation_energy_with_fermi_level_at_valence_band_top_eV": {"+2": 3.5, "+1": 3.72, "0": 4.54, "-1": 6.4, "-2": 8.91, "-3": 11.91, "-4": 15.32}, "formation_energy_with_fermi_level_in_mid_gap_eV": 4.54, "growth_for_these_energies": {"chemical_potentials_from_elements_at_0_K_eV": {"Ge": -5.17}, "in_equilibrium_with": ["the phases into which the crystal would decompose, in its place", "solid GeO₂ from the Materials Project", "solid PdO₂ (structure by analogy)", "solid Pd₂O₃ from OQMD"]}, "unpaired_electrons": {"+2": 0, "+1": 1, "0": null, "-1": null, "-2": null, "-3": 1}, "capture_of_a_carrier": {"charge_before": -1, "captures": "hole", "zero_phonon_line_eV": 1.86, "relaxation_energy_eV": 0.34, "mean_phonon_energy_meV": 45, "huang_rhys_factor": 7.6, "classical_barrier_to_nonradiative_capture_eV": 1.67, "emission_peak_if_radiative_eV": 1.52, "emission_width_at_300_K_eV": 0.35}}, "ground_state": {"method": "r²SCAN+rVV10", "program": "our DFT code", "energy_above_hull_meV_per_atom": 95, "magnetic_order": "none"}, "notes_on_the_results": {"notes": ["Aligned by the mean electrostatic potential, HSE06's valence-band top lies 0.95 eV below r²SCAN+rVV10's, and its conduction-band bottom 0.36 eV above r²SCAN+rVV10's, whose gap is 1.79 eV with the supercell's settings. Unless it is said below, a deep level stays put while those edges move, so its depth changes by that edge's shift.", "At a charge of −3, with one unpaired electron and 66% of the atoms' spin on six O, its 6 nearest O (at first 1.90 to 1.93 Å away) move about 0.2 Å outwards. At a charge of −2, with two unpaired electrons and 77% of the atoms' spin on six O, its 6 nearest O (at first 1.90 to 1.93 Å away) move about 0.2 Å outwards. At a charge of −1, with one unpaired electron and 78% of the atoms' spin on six O, its 6 nearest O (at first 1.90 to 1.93 Å away) move about 0.15 Å outwards. At a charge of 0, with two unpaired electrons and 85% of the atoms' spin on six O, its 6 nearest O (at first 1.90 to 1.93 Å away) move about 0.1 Å outwards. At a charge of +1, with one unpaired electron and 86% of the atoms' spin on five O, one O atom nearby moves 1.1 Å towards the site, and then has 1 O at 1.42 Å.", "By these energies the crystal can't form from O₂ at 1000 K and 1 bar (−1.10 eV for O), so, of the growths that its competing phases allow, the one that needs the least of that gas is taken, whether or not it is the best. These energies put the crystal 95 meV per atom above its competing phases of other formulas, so it is taken as level with them, which narrows the chemical potentials' range or fixes them.", "At a charge of −1 the defect can capture a hole from the valence-band top, which frees 1.86 eV. The atoms then move, by 1.2 amu^½ Å in mass-weighted distance, and give 0.34 eV to phonons, so the emission peaks at 1.52 eV. Of that relaxation, 0.16 eV is the correction for the cell's size, mostly for the ions' polarisation beyond it. The motion and its forces are only those within the cell. By the forces that set off that motion, the phonons' mean energy is 45 meV, and so the Huang–Rhys factor is 7.6. That makes the band 0.29 eV wide at half its height in the cold, and 0.35 eV at 300 K. The two states' parabolas cross 1.7 eV up, which is the classical barrier to capture without light. Any error in HSE06's gap passes into these energies. Stiff modes rule the phonons' mean energy, so the Huang–Rhys factor is a lower bound. In our tests in GaN, this method's emission peaks were 0.15 to 0.9 eV too low.", "At a charge of −2 or above, the vacancy's holes can bond the anions around it in many ways. So further starting structures brought those anions together, or moved one towards the empty site. The most promising new structures, if any, were also relaxed in r²SCAN+rVV10, and count where it finds them clearly lower. A still lower one isn't ruled out. The spin isn't settled, since with four unpaired electrons the charge of 0 lies only about 0.03 eV higher than with two; and with three unpaired electrons the charge of −1 lies only about 0.01 eV higher than with one; and with no unpaired electrons the charge of −2 lies only about 0.10 eV higher than with two. That near the valence-band top, and at so high a charge, (+2/+1) may not lie in the gap at all, given the error of the correction for the cell's size. That near the conduction-band bottom, and at so high a charge, (−2/−3) may not lie in the gap at all, given the error of the correction for the cell's size.", "No growth is in equilibrium with so unstable a crystal. Its own atoms' chemical potentials are on average 0.09 eV higher than those that are used, and one element's may be many times that, which would shift the formation energies, but not the levels.", "At a charge of −4, where it isn't stable, the last carriers may be the band's own, which only so small a cell holds near the defect. The size correction reaches 3.8 eV, so the energy at a charge of −3 and −4 is less sure. The level (+2/+1) lies inside r²SCAN's own valence band, and would leave the gap if it moved with that edge to HSE06's. The level (+1/0) lies inside r²SCAN's own valence band, and would leave the gap if it moved with that edge to HSE06's. The level (−2/−3) lies inside r²SCAN's own conduction band, and would leave the gap if it moved with that edge to HSE06's. By this method, the last electron at a charge of −3 is bound hardly more deeply, if at all, than one that traps itself in the perfect crystal, which gains 0.22 eV with its self-interaction avoided. So it may belong or pass to the host, and that charge may not be stable. Its structure at a charge of +2 isn't described here, and may differ by bonds that are broken or made. Each charge's spin was chosen at a k-point that splits degenerate levels, and in PBEsol unless another came close there, so a higher one may be the true one. Only the nearest neighbours are listed, so longer bonds may be left out. In such a compound of Pd, HSE06's gap may be too wide as well as too narrow, and the levels' depths err with it. The edges' error also passes into the formation energies of charged states, and of those with a shallow or localised carrier."], "on_the_method": {"known_error": "This sort of defect wasn't checked systematically, but donors' levels deeper than 0.1 eV were 0.4 eV from measured ones on average, and anion vacancies' 0.6 eV; formation energies were 0.5 eV off for Schottky and Frenkel pairs, nearly all in halides, and a like calculation of neutral oxygen vacancies was 0.8 eV off."}}, "run_times": {"this_property": ["Our DFT code, r²SCAN single point, 2 runs (6 atoms): 5 s (128 k-points) and 9 s (648 k-points) on 4 vCPUs (AMD EPYC).", "Our DFT code, r²SCAN single point with band energies, 3 runs (6 atoms, 128 k-points): from 6 s (bands at 45 k-points) to 8 s (bands at 235 k-points) on 4 vCPUs (AMD EPYC), summing to 20 s.", "Our DFT code, HSE06 single point with band energies (6 atoms, 128 k-points, bands at 4 k-points): 43 s on 16 vCPUs (AMD EPYC).", "Our DFT code, r²SCAN single point with band energies (6 atoms, 288 k-points, bands at 4 k-points): 7 s on 4 vCPUs (AMD EPYC).", "Our DFT code, r²SCAN DFPT Γ-point phonons, permittivity and Born charges with their ground state (6 atoms, 240 k-points, further k-points of its own for the field's response): 17 s on 16 vCPUs (AMD EPYC).", "pydefect, finite-size charge corrections, 42 runs: 2 to 4 s each on 4 vCPUs, summing to 97 s.", "Its runs, timed or not, include those on the perfect crystal, and any on an element, but not those behind its hull of competing phases."]}}